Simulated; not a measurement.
{"material": "amorphous SiO₂/largely crystalline HfO₂ with an oxide layer of 75% Sc and 25% Ti", "family": "dipole layers between amorphous silica and largely crystalline hafnia", "design": {"dopant": "Ti", "codopant": "Sc", "share": 75}, "added_cations_1e14_per_cm2": {"Sc": 5.44, "Ti": 1.81}, "method": "Learned potentials made this structure. NEP89 quenched the two films, and PET-MAD relaxed them, and then, with every mass set to 25 u, melted the middle of the stack at 5000 K, held it at 3200 K for 4.5 ps, cooled it to 1400 K in 9 ps and then to 100 K, and relaxed it. r²SCAN at 500 eV (PAW, Γ point, dipole correction) then relaxed it for up to 12 steps, towards 0.12 eV/Å. Atoms tagged 0 stayed where the potentials put them, and those tagged 2 moved as one body. The undoped stacks' and crystalline oxides' values were calculated beforehand in the DFT code, with the same PAW files. A threshold shift is the vacuum step of a blank, which is the same stack with a layer of HfO₂, less this stack's.", "check_against_measurements": "This method missed its check: for six elements, differences between mean shifts were 0.32 V off, where 0.25 was allowed and predicting no change gives 0.44. That supports a large change's direction, and not its size. The other quantities are unchecked. Measured with Sc alone, in other stacks: −0.05 V for a whole film of its oxide, with fixed charge taken out (Adachi et al., ECS Transactions 11(4), 157, 2007). Measured with Ti alone, in other stacks: about +0.25 V for 1 nm of its oxide (Maeng et al., Applied Physics Letters 96, 082905, 2010).", "limits": "There is no silicon channel, gate metal or fixed charge, and the layer was put at the interface by hand. The potentials have no explicit long-range electrostatics. PET-MAD's energies favour large dipoles more than r²SCAN's do, so it probably exaggerates differences between layers. The slab's free faces can set its gap. The melt's height is fixed by an assumed volume for each oxide, which the added thickness mostly repeats.", "note": "This is one small glass. Its step scatters from glass to glass by 0.6 to 1.2 V, depending on the layer, so only the mean of many is a prediction. A state's shares are as the DFT code divides it among the atoms, and another division would give other shares.", "zero_of_the_shifts": "The blank only adds HfO₂ to HfO₂, which should shift nothing, yet its vacuum step lies 0.26 ± 0.05 V from that of the stack with no layer, for an unknown cause. So the zero of these shifts is unsure by about that much, and those from the blank were mostly more negative than the measured ones. This layer's mean shift is negative from the blank and positive from the stack with no layer, so the calculation doesn't show which way it moves a threshold.", "threshold_shift_of_all_cells_V": {"mean": -0.134, "standard_error": 0.06, "cells": 128, "mean_from_the_stack_with_no_layer": 0.131}, "r2SCAN": {"vacuum_step_hafnia_less_silica_eV": -2.412, "slab_gap_eV": 3.073, "highest_filled_state_shares": {"O": 0.94, "Si": 0.02, "Hf": 0.01, "Sc": 0.02, "Ti": 0.0}, "lowest_empty_state_shares": {"O": 0.2, "Si": 0.0, "Hf": 0.03, "Sc": 0.04, "Ti": 0.73}, "threshold_shift_V": 1.309, "largest_force_left_eV_per_angstrom": 0.096, "dopants": {"Sc": {"effective_coordination_number": 5.05, "oxygen_bond_angstrom": 2.087, "share_of_its_oxygens_on_Si": 0.33, "share_of_its_oxygens_on_Hf": 0.71}, "Ti": {"effective_coordination_number": 4.73, "oxygen_bond_angstrom": 1.92, "share_of_its_oxygens_on_Si": 0.18, "share_of_its_oxygens_on_Hf": 0.64}}, "Si_O_Si_bridges": 42, "oxygens_on_one_Si": 12, "O_O_bonds": 0}, "structure_from_the_learned_potentials": {"cell_angstrom": [10.5, 10.5, 28.0], "elements": "O Si O Si O O Si Si O Si O Si O O O O Si O O O O Si Si O O O Si O O O O O Si O O O O Si O O O O Si O O Si Si Si O O O Si O O Si O O O O O O Si Si O O O O O Si Si Si Si O O O O O Hf O Hf O Hf O O O O Hf O O O Hf O O O Hf Hf O O O O O Hf O O O Hf O O O O O Hf Hf Hf Hf Hf Hf O O Hf O O O O Hf Hf O Hf O O Hf O Hf O O O O Hf Hf Hf O O O O O O O O Sc O O Ti Sc Sc O Sc O Ti O Sc O O O O Sc", "tags": "110001111000001110101000011001101010100010010100000011001001111111111100121211121111221212211211111221221222122112122122212212122222111122121211111111111111111111111", "positions_angstrom": [[10.178, 8.734, 14.076], [7.423, 1.189, 12.564], [5.775, 4.204, 5.339], [0.482, 7.724, 5.982], [7.397, 4.171, 7.348], [2.783, 3.622, 9.716], [5.939, 0.953, 9.94], [6.415, 5.409, 11.773], [5.638, 4.011, 11.986], [7.151, 4.893, 5.902], [1.87, 5.605, 8.217], [2.647, 4.184, 8.228], [4.549, 8.046, 6.24], [10.038, 4.964, 7.213], [6.585, 2.347, 9.359], [5.403, 6.366, 10.951], [5.723, 7.237, 9.646], [0.224, 9.252, 5.438], [7.276, 7.802, 9.667], [6.677, 8.81, 7.353], [6.154, 1.041, 11.569], [1.114, 0.074, 5.89], [10.056, 5.0, 5.582], [2.691, 8.866, 8.143], [0.391, 0.531, 7.258], [9.775, 4.746, 12.167], [2.273, 3.053, 11.127], [0.072, 7.45, 7.557], [1.223, 1.496, 5.109], [10.129, 5.923, 9.716], [0.735, 2.58, 11.123], [8.544, 4.627, 5.078], [3.534, 9.553, 9.47], [0.797, 4.043, 5.102], [3.154, 1.778, 11.551], [3.434, 2.932, 5.393], [6.982, 10.323, 9.516], [5.918, 7.465, 6.871], [4.088, 4.281, 7.492], [10.306, 6.548, 5.1], [0.266, 4.86, 17.293], [8.363, 1.619, 7.443], [0.286, 5.98, 8.238], [9.166, 3.514, 9.905], [2.669, 10.062, 5.943], [8.859, 9.652, 14.402], [9.507, 0.617, 8.066], [7.537, 9.067, 8.698], [5.611, 6.534, 8.163], [2.092, 7.518, 5.93], [8.942, 9.605, 8.17], [4.738, 3.371, 6.296], [8.781, 1.79, 11.894], [9.848, 1.029, 9.581], [7.131, 2.637, 7.833], [1.788, 3.089, 7.355], [7.71, 5.434, 10.825], [5.706, 2.26, 7.066], [6.842, 6.506, 5.934], [9.38, 0.574, 15.066], [4.464, 0.448, 9.382], [9.752, 2.204, 10.651], [2.164, 4.637, 13.7], [8.094, 8.785, 15.571], [2.416, 4.301, 12.153], [4.648, 8.429, 9.772], [6.701, 5.798, 13.349], [2.526, 9.851, 10.728], [2.626, 0.31, 12.093], [9.232, 4.95, 10.674], [1.808, 2.898, 5.718], [3.081, 8.616, 6.578], [9.078, 3.321, 15.562], [2.116, 8.802, 22.918], [2.174, 7.786, 15.718], [5.616, 8.8, 22.914], [7.549, 0.171, 17.265], [0.271, 6.449, 18.687], [1.887, 7.716, 18.659], [3.867, 2.403, 22.48], [5.605, 2.607, 19.126], [3.977, 1.346, 18.779], [4.182, 8.07, 17.604], [4.09, 2.444, 14.373], [3.869, 3.872, 21.09], [7.368, 3.871, 21.098], [5.379, 3.847, 13.929], [2.125, 6.359, 22.863], [0.907, 2.208, 16.936], [0.366, 3.875, 21.102], [7.365, 2.398, 22.485], [2.099, 2.496, 19.166], [5.663, 0.025, 19.164], [9.115, 6.358, 22.87], [3.61, 6.596, 18.826], [2.299, 9.302, 17.24], [10.294, 7.56, 16.866], [7.873, 10.222, 13.214], [2.04, 5.207, 19.247], [2.12, 3.551, 22.91], [7.37, 1.146, 20.899], [5.827, 9.336, 16.863], [3.874, 6.4, 20.904], [0.358, 1.149, 20.904], [7.121, 2.791, 17.146], [5.619, 4.99, 21.386], [0.364, 9.121, 21.105], [7.369, 6.399, 20.908], [3.859, 2.793, 17.261], [3.865, 9.12, 21.098], [9.114, 3.55, 22.918], [7.53, 6.455, 18.854], [0.431, 1.204, 18.696], [3.867, 7.652, 22.491], [4.016, 0.583, 14.831], [0.366, 7.654, 22.498], [9.116, 4.99, 21.394], [2.264, 10.467, 19.102], [5.617, 1.106, 22.85], [7.366, 7.651, 22.494], [3.865, 1.146, 20.899], [9.094, 0.024, 19.269], [7.368, 9.118, 21.1], [5.618, 6.356, 22.864], [2.07, 3.723, 17.627], [0.364, 2.402, 22.488], [3.615, 5.13, 14.254], [5.617, 10.234, 21.381], [0.368, 6.401, 20.913], [9.114, 8.802, 22.922], [2.114, 10.238, 21.387], [5.614, 3.548, 22.911], [9.016, 9.126, 17.649], [3.546, 5.387, 17.198], [9.219, 6.242, 14.837], [9.115, 5.162, 19.281], [2.114, 1.11, 22.855], [9.114, 10.238, 21.388], [7.311, 1.46, 18.834], [2.119, 4.991, 21.388], [9.214, 2.501, 18.529], [9.112, 1.108, 22.861], [0.339, 10.057, 17.45], [5.597, 5.569, 19.074], [1.325, 0.615, 13.017], [5.571, 7.769, 15.488], [7.076, 8.13, 17.907], [7.81, 5.427, 17.13], [5.482, 4.02, 17.531], [4.063, 0.01, 17.082], [9.218, 7.728, 19.118], [9.046, 3.942, 17.281], [0.809, 1.359, 14.814], [7.626, 1.582, 15.624], [6.971, 2.251, 13.777], [9.919, 4.553, 14.068], [5.92, 0.235, 15.344], [0.286, 7.322, 15.074], [2.161, 0.118, 15.567], [7.184, 6.481, 15.223], [3.771, 10.206, 13.095], [5.824, 4.861, 15.632], [1.266, 3.43, 14.376], [1.128, 5.879, 14.045], [3.895, 6.681, 15.64]]}, "structure_after_r2SCAN": {"cell_angstrom": [10.5, 10.5, 28.0], "elements": "O Si O Si O O Si Si O Si O Si O O O O Si O O O O Si Si O O O Si O O O O O Si O O O O Si O O O O Si O O Si Si Si O O O Si O O Si O O O O O O Si Si O O O O O Si Si Si Si O O O O O Hf O Hf O Hf O O O O Hf O O O Hf O O O Hf Hf O O O O O Hf O O O Hf O O O O O Hf Hf Hf Hf Hf Hf O O Hf O O O O Hf Hf O Hf O O Hf O Hf O O O O Hf Hf Hf O O O O O O O O Sc O O Ti Sc Sc O Sc O Ti O Sc O O O O Sc", "tags": "110001111000001110101000011001101010100010010100000011001001111111111100121211121111221212211211111221221222122112122122212212122222111122121211111111111111111111111", "positions_angstrom": [[10.292, 8.585, 13.927], [7.501, 1.104, 12.491], [5.775, 4.204, 5.339], [0.482, 7.724, 5.982], [7.397, 4.171, 7.348], [2.822, 3.57, 9.686], [5.939, 0.944, 9.923], [6.424, 5.281, 11.656], [5.631, 3.889, 11.862], [7.151, 4.893, 5.902], [1.87, 5.605, 8.217], [2.647, 4.184, 8.228], [4.549, 8.046, 6.24], [10.038, 4.964, 7.213], [6.588, 2.344, 9.36], [5.426, 6.313, 10.926], [5.73, 7.228, 9.644], [0.224, 9.252, 5.438], [7.278, 7.805, 9.676], [6.677, 8.81, 7.353], [6.195, 0.985, 11.552], [1.114, 0.074, 5.89], [10.056, 5.0, 5.582], [2.691, 8.866, 8.143], [0.391, 0.531, 7.258], [9.771, 4.665, 12.102], [2.335, 2.976, 11.084], [0.072, 7.45, 7.557], [1.223, 1.496, 5.109], [10.134, 5.918, 9.714], [0.797, 2.514, 11.117], [8.544, 4.627, 5.078], [3.546, 9.531, 9.451], [0.797, 4.043, 5.102], [3.217, 1.711, 11.524], [3.434, 2.932, 5.393], [6.987, 10.328, 9.497], [5.918, 7.465, 6.871], [4.088, 4.281, 7.492], [10.306, 6.548, 5.1], [0.435, 4.655, 17.162], [8.363, 1.619, 7.443], [0.286, 5.98, 8.238], [9.264, 3.46, 9.824], [2.669, 10.062, 5.943], [8.986, 9.508, 14.278], [9.507, 0.617, 8.066], [7.537, 9.067, 8.698], [5.611, 6.534, 8.163], [2.092, 7.518, 5.93], [8.942, 9.605, 8.17], [4.738, 3.371, 6.296], [8.834, 1.767, 11.85], [9.89, 0.97, 9.581], [7.131, 2.637, 7.833], [1.788, 3.089, 7.355], [7.703, 5.308, 10.694], [5.706, 2.26, 7.066], [6.842, 6.506, 5.934], [9.518, 0.395, 14.996], [4.472, 0.428, 9.367], [9.82, 2.166, 10.616], [2.292, 4.514, 13.647], [8.224, 8.628, 15.442], [2.496, 4.226, 12.095], [4.652, 8.41, 9.787], [6.778, 5.597, 13.237], [2.535, 9.803, 10.704], [2.684, 0.243, 12.056], [9.249, 4.889, 10.606], [1.808, 2.898, 5.718], [3.081, 8.616, 6.578], [9.247, 3.127, 15.45], [2.283, 8.561, 22.781], [2.319, 7.616, 15.585], [5.783, 8.559, 22.777], [7.702, -0.025, 17.143], [0.435, 6.237, 18.544], [2.054, 7.482, 18.507], [4.034, 2.162, 22.343], [5.743, 2.375, 18.998], [4.13, 1.1, 18.651], [4.353, 7.809, 17.437], [4.209, 2.315, 14.306], [4.036, 3.631, 20.952], [7.535, 3.63, 20.961], [5.498, 3.701, 13.814], [2.292, 6.118, 22.725], [1.023, 2.011, 16.843], [0.533, 3.634, 20.964], [7.532, 2.157, 22.347], [2.259, 2.269, 19.044], [5.823, -0.206, 19.051], [9.282, 6.117, 22.732], [3.769, 6.363, 18.687], [2.439, 9.09, 17.095], [10.452, 7.363, 16.735], [7.991, 10.14, 13.124], [2.204, 4.979, 19.119], [2.287, 3.31, 22.773], [7.537, 0.905, 20.761], [6.002, 9.118, 16.694], [4.041, 6.16, 20.766], [0.526, 0.908, 20.766], [7.291, 2.608, 17.055], [5.786, 4.749, 21.249], [0.531, 8.88, 20.967], [7.536, 6.158, 20.77], [4.001, 2.535, 17.125], [4.032, 8.88, 20.96], [9.281, 3.309, 22.781], [7.695, 6.237, 18.709], [0.58, 0.981, 18.577], [4.035, 7.411, 22.353], [4.145, 0.462, 14.768], [0.533, 7.413, 22.36], [9.283, 4.75, 21.256], [2.424, 10.234, 18.977], [5.784, 0.866, 22.713], [7.533, 7.41, 22.357], [4.032, 0.905, 20.761], [9.246, -0.205, 19.141], [7.535, 8.877, 20.962], [5.785, 6.116, 22.726], [2.227, 3.498, 17.506], [0.532, 2.162, 22.351], [3.743, 4.99, 14.187], [5.784, 9.993, 21.244], [0.535, 6.16, 20.775], [9.281, 8.561, 22.785], [2.282, 9.997, 21.25], [5.781, 3.308, 22.773], [9.166, 8.914, 17.521], [3.691, 5.149, 17.076], [9.346, 6.086, 14.716], [9.276, 4.933, 19.147], [2.281, 0.87, 22.717], [9.282, 9.997, 21.25], [7.465, 1.245, 18.711], [2.286, 4.75, 21.251], [9.369, 2.281, 18.435], [9.279, 0.867, 22.724], [0.491, 9.845, 17.336], [5.763, 5.333, 18.932], [1.384, 0.531, 12.976], [5.737, 7.586, 15.32], [7.234, 7.909, 17.764], [8.011, 5.238, 16.993], [5.609, 3.791, 17.407], [4.227, -0.239, 16.962], [9.375, 7.504, 18.982], [9.214, 3.73, 17.18], [0.915, 1.231, 14.769], [7.761, 1.401, 15.518], [7.068, 2.152, 13.721], [10.047, 4.392, 13.97], [6.063, 0.085, 15.234], [0.401, 7.17, 14.93], [2.294, -0.018, 15.498], [7.318, 6.269, 15.094], [3.844, 10.13, 13.03], [5.974, 4.685, 15.543], [1.416, 3.312, 14.344], [1.238, 5.744, 13.944], [4.051, 6.52, 15.549]]}, "run_times": ["melt and quench of 2 cells with the learned potential PET-MAD, 64 runs (165 atoms): 2,443 to 5,454 s each on 4 vCPUs (AMD EPYC, Intel Xeon).", "r²SCAN relaxation, 128 runs (165 atoms): 82 to 1,142 s each on 16 vCPUs (AMD EPYC, Intel Xeon).", "HSE06 single point, 4 runs (165 atoms): 401 to 666 s each on 16 vCPUs (AMD EPYC)."]}